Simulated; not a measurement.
{"stack": "SiO₂ on the polar faces of 4H-SiC (model 4)", "model": "The clean cell has 280 atoms and is 11.1 × 11.1 Å in the plane. It repeats 15 Å of 4H-SiC and 11 Å of amorphous SiO₂, with no vacuum. In the plane the 4H-SiC has r²SCAN's lattice constant (a = 3.078 Å). The film is one small, fully bonded network of about 2.3 g/cm³, which stands in for the glass. Interface 1 has 11 Si–O bonds to the film, with one C adatom on a hollow between three Si (the H3 site) and one C atom on a Si site of the top plane. Interface 2 has six C–Si and three C–O bonds to the film. The cell is one of 48 networks that were annealed by switching bonds under a model of springs, with eight H atoms on chosen sorts of site. The learned potential PET-MAD relaxed the lowest, and r²SCAN chose among eight for a low energy, a clean gap, a small field in the channel and a usual density. The cell was aged until 47 anneals and pushes with PET-MAD proposed nothing that r²SCAN put 0.01 eV lower. r²SCAN then relaxed its atoms and its period. A real interface has many local structures, and this is only one.", "method": "Plane-wave PAW DFT, with waves that fade out about a cutoff of 510 eV and end at 561, the one k-point (¼, ¼, ¼) and 0.01 eV of Gaussian smearing. The meta-GGA r²SCAN and the screened hybrid HSE06 each relaxed all the atoms, at a fixed lattice. A layer's band edges are calculated apart, in the same functional on a k-mesh, and lined up by the potential at its inner atoms. They are the bulk material's, and lack a thin layer's confinement, though a monolayer's are those of the lone sheet. A crystal's have r²SCAN's shift from spin–orbit coupling, which nothing else has, and a glass's lie in the tails of its bands. The edges of 4H-SiC are its own crystal's, unstrained, over the whole zone and with r²SCAN's shift from spin–orbit coupling. The edges of amorphous SiO₂ are the mean highest filled and lowest empty levels of 6 bulk cells of about 110 atoms, less any on an atom that lacks a bond. They lie in its bands' tails, lack spin–orbit coupling, and in HSE06 scatter by 0.03 and 0.02 eV. Learned potentials quenched those cells, which were picked from more for a low energy and a wide gap, and DFT relaxed them.", "known_errors": "Against 36 measured valence offsets at insulators, HSE06 was 0.73 eV off on average (36% of their size), mostly too low. That missed our marks, but beat predicting no change between like cases. Against 21 measured barriers for electrons, counted from either edge of the channel, HSE06 was 0.62 eV off on average (19% of their size). That missed our marks, but beat predicting no change between like cases. Laboratories differ by over 1 eV on several of these pairs, and many samples have an interlayer that these stacks lack. This stack's HSE06 barrier for holes from 4H-SiC into amorphous SiO₂, at its (0001) face, is 0.30 eV (11%) under the median of 4 laboratories' measurements, which span 1.1 eV. This stack's HSE06 barrier for electrons from the valence edge of 4H-SiC into amorphous SiO₂, at its (0001) face, is 1.05 eV (18%) under one laboratory's measurement. So small an interface with a glass has a dipole of its own: over the unstrained models of SiO₂ on Si(001), HSE06's barrier for holes runs from 3.4 to 4.1 eV, a range of 18%. G₀W₀'s edges aren't shown to be better than the hybrids'. It has no vertex terms or vibrations, its gap of Si is 1.41 eV, or 26% over the 1.12 measured at room temperature, and a start from r²SCAN made seven crystals' gaps 6 to 15% narrower.", "band_offsets": [{"at": "interface 1, the Si face, (0001), of 4H-SiC under SiO₂", "from": "4H-SiC", "into": "amorphous SiO₂", "barrier for holes, eV": {"HSE06": 2.53, "HISS": 2.88, "TASK": 2.31, "r²SCAN": 2.11}, "barrier for electrons, eV": {"HSE06": 1.81, "HISS": 1.99, "TASK": 3.23, "r²SCAN": 1.65}}, {"at": "interface 2, the C face, (000-1), of 4H-SiC under SiO₂", "from": "4H-SiC", "into": "amorphous SiO₂", "barrier for holes, eV": {"HSE06": 2.48, "HISS": 2.85, "TASK": 2.29, "r²SCAN": 2.03}, "barrier for electrons, eV": {"HSE06": 1.85, "HISS": 2.01, "TASK": 3.25, "r²SCAN": 1.72}}], "layers": [{"material": "4H-SiC", "heights_angstrom": [0.0, 14.7], "bulk_gap_eV": {"HSE06": 3.13, "HISS": 3.67, "TASK": 2.96, "r²SCAN": 2.6}, "the edges' shifts by G₀W₀ from HSE06, in the bulk crystal, eV": {"valence": -0.68, "conduction": -0.13}, "HSE06's slope of an electron's energy along z, eV/nm, by a fit that is drawn towards zero where the sites scatter": 0.08}, {"material": "amorphous SiO₂", "heights_angstrom": [14.7, 25.8], "bulk_gap_eV": {"HSE06": 7.47, "HISS": 8.54, "TASK": 8.5, "r²SCAN": 6.36}, "HSE06's slope of an electron's energy along z, eV/nm, by a fit that is drawn towards zero where the sites scatter": -0.07}], "this_cell's_own_gap_at_its_k_point_eV": {"HSE06": 3.85, "HISS": 4.39, "TASK": 3.66, "r²SCAN": 3.21}, "structure_in_HSE06": {"lattice_angstrom": [[11.097, 0.0, 0.0], [-0.427, 11.089, 0.0], [-0.209, -0.462, 25.827]], "symbols": ["C", "C", "C", "C", "C", "C", "C", "C", "C", "C", "C", "C", "C", "C", "C", "Si", "Si", "Si", "Si", "Si", "Si", "Si", "Si", "Si", "Si", "Si", "Si", "Si", "Si", "Si", "C", "C", "C", "C", "C", "C", "C", "C", "C", "C", "C", "C", "C", "C", "C", "Si", "Si", "Si", "Si", "Si", "Si", "Si", "Si", "Si", "Si", "Si", "Si", "Si", "Si", "Si", "C", "C", "C", "C", "C", "C", "C", "C", "C", "C", "C", "C", "C", "C", "C", "Si", "Si", "Si", "Si", "Si", "Si", "Si", "Si", "Si", "Si", "Si", "Si", "Si", "Si", "Si", "C", "C", "C", "C", "C", "C", "C", "C", "C", "C", "C", "C", "C", "C", "C", "Si", "Si", "Si", "Si", "Si", "Si", "Si", "Si", "Si", "Si", "Si", "Si", "Si", "Si", "Si", "C", "C", "C", "C", "C", "C", "C", "C", "C", "C", "C", "C", "C", "C", "C", "Si", "Si", "Si", "Si", "Si", "Si", "Si", "Si", "Si", "Si", "Si", "Si", "Si", "Si", "Si", "C", "C", "C", "C", "C", "C", "C", "C", "C", "C", "C", "C", "C", "C", "C", "Si", "Si", "Si", "C", "Si", "Si", "Si", "Si", "Si", "Si", "Si", "Si", "Si", "Si", "Si", "C", "H", "H", "H", "H", "H", "H", "H", "H", "Si", "Si", "Si", "Si", "Si", "Si", "Si", "Si", "Si", "Si", "Si", "Si", "Si", "Si", "Si", "Si", "Si", "Si", "Si", "Si", "Si", "Si", "Si", "Si", "Si", "Si", "Si", "Si", "Si", "O", "O", "O", "O", "O", "O", "O", "O", "O", "O", "O", "O", "O", "O", "O", "O", "O", "O", "O", "O", "O", "O", "O", "O", "O", "O", "O", "O", "O", "O", "O", "O", "O", "O", "O", "O", "O", "O", "O", "O", "O", "O", "O", "O", "O", "O", "O", "O", "O", "O", "O", "O", "O", "O", "O", "O", "O", "O", "O", "O", "O", "O"], "positions_angstrom": [[1.64, 0.39, 0.73], [0.76, 3.33, 0.73], [-0.04, 6.28, 0.78], [3.77, 2.57, 0.85], [2.94, 5.53, 0.8], [2.18, 8.56, 0.78], [6.71, 1.92, 0.7], [5.92, 4.71, 0.82], [9.74, 1.12, 0.73], [8.88, 4.12, 0.66], [5.07, 7.74, 0.84], [4.18, 10.66, 0.76], [8.05, 7.03, 0.81], [7.17, 9.96, 0.68], [10.21, 9.21, 0.57], [0.35, 1.61, 1.36], [3.35, 0.84, 1.39], [2.48, 3.82, 1.37], [6.32, 0.15, 1.27], [5.44, 3.06, 1.53], [1.68, 6.79, 1.32], [0.8, 9.74, 1.33], [4.65, 6.0, 1.38], [3.84, 8.97, 1.53], [8.45, 2.37, 1.31], [7.63, 5.3, 1.39], [6.77, 8.24, 1.4], [10.59, 4.57, 1.36], [9.77, 7.52, 1.33], [8.92, 10.46, 1.27], [0.36, 1.6, 3.25], [3.36, 0.85, 3.28], [2.49, 3.81, 3.27], [6.35, 0.13, 3.2], [5.48, 3.06, 3.37], [1.66, 6.79, 3.23], [0.8, 9.72, 3.23], [4.66, 6.02, 3.28], [3.81, 8.99, 3.37], [8.47, 2.35, 3.22], [7.63, 5.29, 3.28], [6.78, 8.26, 3.28], [10.6, 4.56, 3.25], [9.77, 7.52, 3.23], [8.91, 10.46, 3.19], [1.64, 0.36, 3.88], [0.78, 3.32, 3.88], [-0.05, 6.29, 3.86], [3.76, 2.57, 3.92], [2.93, 5.54, 3.87], [2.08, 8.5, 3.89], [6.78, 1.83, 3.89], [5.93, 4.8, 3.92], [9.75, 1.1, 3.85], [8.91, 4.06, 3.88], [5.09, 7.74, 3.92], [4.23, 10.73, 3.9], [8.06, 7.02, 3.88], [7.2, 9.99, 3.86], [10.18, 9.24, 3.86], [1.65, 0.36, 5.76], [0.79, 3.32, 5.76], [-0.06, 6.28, 5.75], [3.78, 2.58, 5.79], [2.93, 5.54, 5.76], [2.07, 8.5, 5.77], [6.78, 1.84, 5.78], [5.93, 4.8, 5.79], [9.75, 1.1, 5.75], [8.91, 4.05, 5.77], [5.08, 7.75, 5.79], [4.23, 10.72, 5.78], [8.06, 7.02, 5.77], [7.2, 9.98, 5.75], [10.18, 9.24, 5.75], [10.61, 10.97, 6.39], [2.07, 2.09, 6.4], [1.22, 5.05, 6.38], [0.36, 8.01, 6.39], [5.07, 1.35, 6.42], [8.06, 0.61, 6.41], [4.21, 4.31, 6.4], [3.36, 7.27, 6.4], [7.21, 3.56, 6.41], [6.35, 6.52, 6.41], [2.51, 10.23, 6.4], [5.5, 9.49, 6.41], [10.18, 2.82, 6.4], [9.34, 5.78, 6.39], [8.48, 8.75, 6.39], [-0.06, -0.12, 8.28], [2.07, 2.1, 8.28], [1.22, 5.05, 8.26], [0.36, 8.01, 8.28], [5.08, 1.35, 8.31], [8.06, 0.61, 8.3], [4.22, 4.3, 8.27], [3.36, 7.26, 8.28], [7.21, 3.56, 8.31], [6.34, 6.52, 8.3], [2.51, 10.23, 8.29], [5.5, 9.49, 8.31], [10.19, 2.82, 8.3], [9.33, 5.78, 8.28], [8.47, 8.75, 8.28], [1.66, 0.38, 8.89], [0.79, 3.33, 8.92], [-0.06, 6.27, 8.88], [3.79, 2.58, 8.9], [2.94, 5.53, 8.88], [2.08, 8.5, 8.89], [6.78, 1.84, 8.94], [5.92, 4.79, 8.91], [9.75, 1.1, 8.94], [8.92, 4.06, 8.94], [5.06, 7.76, 8.92], [4.22, 10.71, 8.94], [8.04, 7.02, 8.89], [7.21, 9.98, 8.94], [10.18, 9.25, 8.89], [1.66, 0.39, 10.76], [0.79, 3.34, 10.81], [-0.05, 6.27, 10.76], [3.79, 2.58, 10.76], [2.94, 5.51, 10.74], [2.08, 8.5, 10.77], [6.78, 1.84, 10.84], [5.91, 4.78, 10.79], [9.75, 1.09, 10.85], [8.92, 4.06, 10.84], [5.06, 7.76, 10.81], [4.21, 10.7, 10.85], [8.04, 7.01, 10.76], [7.21, 9.98, 10.84], [10.19, 9.26, 10.77], [0.37, 1.61, 11.41], [3.37, 0.88, 11.43], [2.53, 3.79, 11.41], [6.35, 0.12, 11.48], [5.47, 3.06, 11.44], [1.67, 6.75, 11.35], [0.81, 9.76, 11.35], [4.63, 6.03, 11.39], [3.76, 8.98, 11.48], [8.49, 2.35, 11.49], [7.61, 5.29, 11.41], [6.78, 8.25, 11.43], [10.63, 4.58, 11.49], [9.76, 7.51, 11.32], [8.92, 10.45, 11.52], [0.35, 1.61, 13.26], [3.41, 1.04, 13.35], [2.64, 3.66, 13.31], [6.35, 0.12, 13.38], [5.31, 3.01, 13.36], [1.71, 6.69, 13.19], [0.85, 9.81, 13.19], [4.61, 6.03, 13.26], [3.74, 8.97, 13.45], [8.47, 2.36, 13.41], [7.57, 5.27, 13.29], [6.78, 8.24, 13.32], [10.66, 4.61, 13.49], [9.76, 7.51, 13.14], [8.92, 10.41, 13.54], [1.67, 0.42, 13.86], [0.87, 3.28, 13.95], [0.01, 6.48, 13.92], [3.78, 2.58, 13.77], [2.94, 5.46, 13.87], [1.9, 8.43, 13.91], [6.73, 1.86, 14.0], [5.82, 4.77, 13.88], [9.78, 1.11, 13.99], [8.87, 4.12, 14.01], [5.09, 7.71, 13.92], [4.19, 10.76, 13.97], [8.11, 7.01, 13.81], [7.14, 9.94, 14.06], [10.36, 9.1, 13.93], [0.39, 8.01, 15.13], [0.39, 8.07, 16.21], [3.76, 2.59, 14.86], [9.75, 1.14, -0.36], [5.01, 7.75, -0.25], [3.84, 2.58, -0.24], [-0.04, 6.27, -0.31], [2.98, 5.54, -0.29], [8.01, 7.02, -0.28], [4.47, 3.43, 18.65], [4.57, 9.62, 19.31], [6.71, 1.84, 17.23], [10.38, 8.68, 24.52], [3.2, 0.98, 20.2], [1.07, 5.46, 20.76], [8.65, 3.74, 24.59], [7.48, 6.11, 22.75], [7.05, 10.34, 21.09], [0.24, 0.88, 19.22], [8.46, 5.75, 16.48], [4.57, 2.18, 22.52], [5.44, 10.21, 16.61], [2.52, 8.02, 20.62], [1.38, 7.03, 23.02], [2.89, 5.49, 17.11], [1.47, 0.01, 24.71], [6.44, 3.89, 20.85], [5.61, 6.2, 16.49], [-0.02, 8.95, 19.61], [6.24, 8.94, 23.74], [2.43, 4.37, 22.9], [8.49, 1.96, 19.77], [3.46, 9.63, 24.9], [0.47, 1.54, 16.16], [6.27, 2.29, 24.88], [0.47, 2.85, 24.71], [9.15, 8.27, 21.8], [-0.02, 6.21, 18.23], [7.66, 2.55, 24.07], [2.45, 8.34, 25.23], [3.79, 3.54, 22.93], [7.04, 6.02, 17.28], [6.54, 10.07, 22.61], [9.78, 5.75, 17.4], [0.89, 3.02, 15.6], [6.24, 0.35, 17.57], [5.4, 4.31, 19.66], [1.49, 3.9, 24.1], [3.75, 2.29, 19.48], [3.64, 1.1, 21.76], [4.01, 8.36, 20.18], [9.2, 8.57, 23.41], [5.66, 4.9, 15.51], [6.92, 1.92, 15.63], [2.14, 8.21, 22.2], [5.8, 2.61, 21.59], [1.78, 4.16, 21.41], [10.12, 3.28, 24.11], [2.59, 5.95, 23.3], [5.2, 1.58, 23.89], [2.81, 5.43, 15.5], [4.63, 9.03, 23.98], [10.06, 1.21, 15.63], [1.58, 0.95, 20.11], [0.97, 1.42, 24.14], [4.24, 10.67, 15.61], [7.94, 0.75, 20.72], [5.37, 7.5, 15.54], [3.19, 4.11, 17.89], [0.38, 6.19, 22.03], [8.57, 6.76, 21.74], [3.93, -0.26, 19.48], [-0.35, 7.77, 18.56], [8.22, 5.18, 23.9], [4.3, 6.26, 17.45], [8.0, 2.02, 18.21], [6.63, 7.38, 23.38], [6.55, 5.15, 21.86], [5.95, 9.98, 20.01], [8.44, 6.98, 15.42], [-0.01, 10.06, 24.1], [1.57, 9.01, 19.76], [0.04, 5.25, 19.55], [1.5, 0.45, 15.51], [2.97, -0.34, 24.17], [7.03, 9.45, 25.07], [8.62, 4.36, 15.64], [1.44, 6.09, 17.52], [7.92, 3.37, 20.38], [0.33, 7.47, 24.18], [0.57, 1.45, 17.75], [8.25, 9.28, 20.95], [6.75, 9.86, 15.68], [2.24, 6.47, 20.24], [5.75, 3.84, 25.25], [10.1, 1.77, 19.8], [10.5, 10.38, 19.13], [4.85, 9.2, 17.76], [10.56, 8.49, 21.07], [5.51, 2.85, 17.57]]}, "run_times": ["r²SCAN relaxation (280 atoms): 35 s on 16 vCPUs (AMD EPYC).", "r²SCAN single point with a search for lower states in the DFT code (280 atoms): 129 s on 16 vCPUs (AMD EPYC).", "HSE06 relaxation (280 atoms): 266 s on 16 vCPUs (AMD EPYC).", "HSE06 single point with a search for lower states in the DFT code (280 atoms): 32 s on one H200.", "HISS single point with a search for lower states in the DFT code (280 atoms): 51 s on one H200.", "TASK single point with a search for lower states in the DFT code (280 atoms): 117 s on 16 vCPUs (AMD EPYC)."]}